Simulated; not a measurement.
{"formula": "In2SnGeBr6", "space_group": "P4mm", "property": "refractive index and optical absorption", "method": {"name": "r²SCAN+rVV10 by independent particles, moved to HSE06's gap, without excitons, local fields, phonons or spin–orbit coupling", "program": "dft", "known_error": "In our tests on 54 crystals with direct gaps over 1.2 eV, it missed the refractive index measured below the gap by 3% on average, while Abbe numbers were about a quarter too high, and absorption near the edge was often only half the measured."}, "notes": ["The onsets share the error of HSE06's gap. In our tests on 31 oxides and halides of Zn, Cd, Ga, In, Ge, Sn or Sb, HSE06's gap was nearly always narrower than the measured one, by 0.55 eV on average.", "If this is a halide perovskite, its gap with the coupling is far too narrow: in our tests by 0.5 eV with germanium, and in static cubic cells by 1.1 to 2.1 with tin and 1.5 with lead.", "The remaining notes are on the crystal's structure and ground state.", "With spin–orbit coupling a gap in r²SCAN+rVV10 is usually too narrow, so it needn't be nearer the real one than the gap without."], "caution": "Some of these results are doubtful; see the notes after them.", "values": {"refractive_index_at_long_wavelengths": 2.58, "electronic_permittivity": 6.67, "refractive_index_at_589_nm": 2.91, "refractive_index_at_589_nm_by_polarisation": {"across c": 2.95, "along c": 2.81}, "birefringence_at_long_wavelengths": 0.196, "birefringence_at_589_nm": 0.137, "abbe_number": null, "onset_of_direct_absorption_at_1_per_μm_eV": 1.04, "onset_above_band_gap_eV": 0.04, "onset_of_direct_absorption_at_10_per_μm_eV": 2.04, "direct_absorption_at_589_nm_per_μm": 11, "efficiency_of_an_ideal_solar_cell_0.5_μm_thick_by_direct_absorption_percent": 29.6}, "structure": {"cell": {"a": 7.932, "c": 5.719}, "sites": [["In", "2c", 0.5, 0, 0], ["Sn", "1a", 0, 0, 0.3606], ["Ge", "1b", 0.5, 0.5, 0.3712], ["Br", "1a", 0, 0, 0.8481], ["Br", "1b", 0.5, 0.5, 0.8037], ["Br", "4d", 0.2563, 0.2563, 0.3129]], "relaxed_in": "r²SCAN+rVV10", "starting_structure": "a calculated one from the Alexandria database"}, "ground_state": {"method": "r²SCAN+rVV10", "program": "dft", "energy_above_hull_meV_per_atom": 159, "magnetic_order": "none"}, "notes_on_the_results": {"notes": ["Every transition is moved up by 0.29 eV, which makes the least direct gap 1.00 eV, as in HSE06. That is also its band gap.", "The transition across r²SCAN+rVV10's least direct gap, at Z, is allowed: its Kane energy 2|p|²/m is 4.97 eV, as a mean over polarisations (7.5 across c and 0.00 along c). That is summed over the 2 transitions within about 0.03 eV of the lowest.", "Some polarisation reaches 1 per μm at 1.02 eV, and at 1.39 eV all of them do, a spread of 0.37 eV. By axis, it is first reached at 1.02 eV across c and 1.39 eV along c.", "Up to 8 eV, the mean ε₂, smoothed by 0.1 eV, has peaks of 5.0 at 2.6 eV and 9.2 at 5.4 eV.", "Light of 589 nm lies above the direct gap, so the index there is the real part of a complex one, which we haven't tested and which can change fast with the wavelength. The mean index doesn't rise from 656 nm to 486, where it is 2.85 and 2.71, so it has no Abbe number.", "Sunlight (AM1.5G) offers 48.3 mA/cm² above the band gap of 1.00 eV, of which a film 500 nm thick on a mirror, with no reflection at its front, absorbs 45.5. With only the radiative loss of a perfect absorber with that gap, a film's efficiency would be 29.6%.", "Spin–orbit coupling, which is left out, narrows the least direct gap by 0.20 eV, and may move the onsets by as much.", "The remaining notes are on the crystal's structure and ground state.", "The crystal's strongest bonds, judged by their lengths, formed layers before its relaxation, and now form a three-dimensional network.", "At its size, the gap in r²SCAN+rVV10 is typically 20 to 40% too narrow, by our tests, and can be under half the real one."]}, "run_times": {"this_property": ["HSE06 single point with band energies (10 atoms, 54 k-points, bands at 2 k-points): 20 s on 16 vCPUs (Intel Xeon).", "r²SCAN+rVV10 single point with independent-particle optics (10 atoms, 96 k-points, 48-point k-mesh for the optics, 110 bands, k·p interpolation between the k-points): 86 s on 4 vCPUs (Intel Xeon).", "r²SCAN+rVV10 single point with independent-particle optics (10 atoms, 96 k-points, 1 k-point for the optics, 18 empty bands): 56 s on 4 vCPUs (Intel Xeon).", "Together these used 15 vCPU-minutes."]}}